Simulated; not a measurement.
{"formula": "MnPSe3", "space_group": "R-3", "property": "the gap in a hybrid made for molecules, with unscreened exchange at long range", "method": {"name": "a long-range corrected hybrid, starting from the crystal as relaxed in r²SCAN+rVV10", "program": "dft", "settings": {"hybrid": "CAM-B3LYP"}, "run_in": "CAM-B3LYP", "as_run": ["The DFT code calculated the crystal as relaxed in r²SCAN+rVV10, with no atom moved and in its magnetic order, in CAM-B3LYP, which has 19% exact exchange at short range and 65% at long range, with parameters fitted to molecules."], "in_general": "CAM-B3LYP (Yanai et al., 2004) and LC-ωPBE (Vydrov and Scuseria, 2006) lack a crystal's screening. Spin–orbit coupling and zero-point motion are left out. Allowing for those, in our tests CAM-B3LYP's gaps were 1 to 3 eV too wide in semiconductors and main-group oxides, and LC-ωPBE's 4 to 5, reaching 5 and 7 with partly filled d shells. CAM-B3LYP was within about 1 eV in alkali halides and alkaline-earth fluorides. The DFT code gives the levels and the moments. Our own scripts find the band edges, taking levels between the k-mesh's points from a like hybrid of shorter range."}, "notes": ["The DFT code calculated the crystal as relaxed in r²SCAN+rVV10, with no atom moved and in its magnetic order, in CAM-B3LYP, which has 19% exact exchange at short range and 65% at long range, with parameters fitted to molecules."], "structure": {"cell": {"a": 6.354, "c": 20.072}, "sites": [["Mn", "6c", 0, 0, 0.1675], ["P", "6c", 0, 0, 0.4446], ["Se", "18f", -0.0009, 0.3351, 0.2512]], "relaxed_in": "r²SCAN+rVV10", "starting_structure": "a calculated one from the Materials Project"}, "values": {"band_gap_by_CAM-B3LYP_in_eV": 5.23}, "notes_on_the_results": {"notes": ["Band gap (CAM-B3LYP): 5.23 eV, indirect, from a point near k = (0.31, −0.16, 0.21) to a point near k = (0.33, 0.33, 0.1). The least direct gap is 5.26 eV, at a point near k = (0.65, −0.32, 0.59). r²SCAN+rVV10's own gap is 1.58 eV, and its least direct gap is 1.65 eV. Here k is in the reciprocal axes of the conventional cell.", "Moments in CAM-B3LYP: Mn 4.48 (4.38 before) μB, with a net moment of 0.00 μB per formula unit."]}, "run_times": {"this_calculation": ["CAM-B3LYP single point (10 atoms, 36 k-points, spin-polarised): 1.8 min on 16 vCPUs (AMD EPYC).", "The DFT code, double-range-separated hybrid single point with band energies (10 atoms, 36 k-points, bands at 5 k-points, spin-polarised): 3.0 min on 16 vCPUs (AMD EPYC).", "Together these used 78 vCPU-minutes."]}}